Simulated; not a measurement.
{"title": "Hydrogen abstraction by a radical, on GaN(10-10), with one NH₂ on each top Ga and one H on each top N: first GaMe₃ binds at N–H and loses Me as CH₄; and in this step the radical H takes a hydrogen from the grafted group's Me", "sort": "hydrogen abstraction by a radical", "process": "Steps of this sort occur in a plasma's half-cycle of atomic layer deposition. These molecules and this surface are one of many combinations that were calculated for comparison, and need not be a working process.", "equation": "N–GaMe₂* + H → N–GaMe(CH₂)* + H₂", "notation": "A star marks what is bound to the surface. The atoms before a grafted atom count the surface's hydrogens that its ligands have taken, and it may be bonded to more. Me is methyl.", "surface": "GaN(10-10), with one NH₂ on each top Ga and one H on each top N, carrying the product of N–H* + GaMe₃ → N–GaMe₂* + CH₄. Its Ga atom is bonded to one N and one NH₂ of the face's own", "molecules": ["GaMe₃, trimethylgallium (TMGa)", "H, hydrogen atom"], "series": [{"series": "on several surfaces: first GaMe₃ binds at X–H and loses Me as CH₄; and in this step the radical H takes a hydrogen from the grafted group's Me", "what_changes": "the surface", "here": "GaN(10-10), with one NH₂ on each top Ga and one H on each top N"}, {"series": "on GaN(10-10), with one NH₂ on each top Ga and one H on each top N: first GaL₃ binds at N–H and loses L as HL; and in this step the radical H takes a hydrogen from the grafted group's L", "what_changes": "the ligand L", "here": "Me"}, {"series": "on GaN(10-10), with one NH₂ on each top Ga and one H on each top N: first GaMe₃ binds at N–H and loses Me as CH₄; and in this step the radical R takes a hydrogen from the grafted group's Me", "what_changes": "the radical R", "here": "H"}], "method": {"slab": "The slab was cut from the bulk crystal, with 4 bilayers and the same ending on its back. That and the lowest 2 bilayers are held. The best arrangements from annealing with the learned potential PET-MAD-S were at most 0.01 eV lower in DFT. The cell has r²SCAN+rVV10's own lattice constants. For this record DFT relaxed all but the 72 held atoms of the slab's 152 (Ga₄₉C₂H₄₁N₆₀), in a periodic cell of 10.85 by 10.35 Å at 118° (0.99 nm²) that is 30 Å high.", "dft": "Plane-wave PAW DFT in our DFT code, with a cutoff of 510 eV (around which the plane waves fade out), the Γ point alone, Gaussian smearing of 0.01 eV and a dipole correction. Each gas is one molecule in a box, at the same cutoff. Structures were converged on r²SCAN+rVV10's own forces, to 0.03 eV/Å unless a doubt says otherwise, by our optimiser, in which a learned potential only chooses the next point. Each energy is then a single point with a search for lower electronic states, magnetic ones included. The values in HSE06-D3(BJ), rev-vdW-DF2, RPBE and ωB97M-V are such single points on r²SCAN+rVV10's structures, and not those methods' own minima or saddles. RPBE has no dispersion term, so can put a state that dispersion binds, as it does a large adsorbed molecule, far too high.", "search": "The radical was set down by rule at the 2 most open sites, and the path was sought in DFT from there, with no wider search. Each saddle has a negative curvature in DFT, and was followed down on both sides. Another path, or another reaction altogether, may exist.", "zero_point_terms": "They are harmonic, from the vibrations of 6 atoms at and around the reacting bonds, with all the others held. Each is for r²SCAN+rVV10's own states, and needn't suit a method whose value is between others."}, "known_errors": ["This sort of step hasn't been checked against measurements. Where 17 of our saddles' energies from the gas were set against experiments, mostly for small molecules on silicon and metals, r²SCAN+rVV10 was off by 0.38 eV on average (70% of their mean size), and too low in 16. On the same structures the error was 0.30 eV (55%) in rev-vdW-DF2, 0.28 eV (51%) in RPBE.", "On our structures, mostly of non-metals, VASP's single points repeated 133 of r²SCAN+rVV10's barriers to 0.008 eV on average (1% of their mean size), and 159 reaction energies to 0.012 eV (1%). A finer k-mesh moved such values by under 0.01 eV on average (under 1%), and by 0.17 eV at most.", "Energies are electronic ones, extrapolated to no smearing, with no zero-point, thermal or entropy terms and no spin–orbit coupling. They hold for this slab and coverage, and the slab's size wasn't varied for this case."], "reacting_bonds": {"site_and_mechanism": "from a CH₃ bonded to one Ga", "bonds_to_form": ["H153–H152"], "bonds_to_break": ["C149–H152"]}, "outcome": "One saddle was found on the path.", "values": [{"quantity": "barrier", "definition": "The energy of the saddle less that of the path's start.", "eV": {"r²SCAN+rVV10": 0.27, "HSE06-D3(BJ)": 0.29, "rev-vdW-DF2": 0.23, "RPBE": 0.11, "ωB97M-V": 0.36}, "agreement": "The slab's 4 methods with dispersion span 0.13 eV, or 48% of r²SCAN+rVV10's value.", "zero_point_term_to_add_eV": {"r²SCAN+rVV10": -0.12}}, {"quantity": "saddle's energy from the gas", "definition": "The energy of the saddle less that of the reactants apart. It's negative where the saddle lies below the gas's level.", "eV": {"r²SCAN+rVV10": 0.08, "HSE06-D3(BJ)": 0.25, "rev-vdW-DF2": 0.02, "RPBE": 0.22, "ωB97M-V": 0.38}, "agreement": "The slab's 4 methods with dispersion agree on the sign, and span 0.36 eV. RPBE, without dispersion, has the same sign as r²SCAN+rVV10.", "zero_point_term_to_add_eV": {"r²SCAN+rVV10": -0.05}}, {"quantity": "reverse barrier", "definition": "The energy of the saddle less that of the path's end.", "eV": {"r²SCAN+rVV10": 0.39, "HSE06-D3(BJ)": 0.38, "rev-vdW-DF2": 0.34, "RPBE": 0.44, "ωB97M-V": 0.54}, "agreement": "The slab's 4 methods with dispersion span 0.20 eV, or 51% of r²SCAN+rVV10's value.", "zero_point_term_to_add_eV": {"r²SCAN+rVV10": -0.03}}, {"quantity": "largest rise", "definition": "Each method's own largest rise from one state to a later one, between the reactants and the products, among the states that it calculated. In r²SCAN+rVV10 it's from the path's start to the saddle.", "eV": {"r²SCAN+rVV10": 0.27, "HSE06-D3(BJ)": 0.29, "rev-vdW-DF2": 0.23, "RPBE": 0.22, "ωB97M-V": 0.38}, "agreement": "The slab's 4 methods with dispersion span 0.15 eV, or 56% of r²SCAN+rVV10's value.", "zero_point_term_to_add_eV": {"r²SCAN+rVV10": -0.12}}, {"quantity": "adsorption energy", "definition": "The energy of the path's start less that of the reactants apart. It's negative where the gas binds, before it reacts. That state is only where the aimed path led, and no other place was searched.", "eV": {"r²SCAN+rVV10": -0.19, "HSE06-D3(BJ)": -0.04, "rev-vdW-DF2": -0.21, "RPBE": 0.11, "ωB97M-V": 0.02}, "agreement": "The slab's 4 methods with dispersion lie on both sides of zero, and span 0.23 eV, or 121% of r²SCAN+rVV10's value. RPBE, without dispersion, has the opposite sign to r²SCAN+rVV10.", "zero_point_term_to_add_eV": {"r²SCAN+rVV10": 0.07}}, {"quantity": "reaction energy", "definition": "The energy of the products apart less that of the reactants apart. It's negative where the step releases energy. The surface after was relaxed from this path's end, and may not be in its lowest form.", "eV": {"r²SCAN+rVV10": -0.26, "HSE06-D3(BJ)": -0.06, "rev-vdW-DF2": -0.26, "RPBE": -0.24, "ωB97M-V": -0.09}, "agreement": "The slab's 4 methods with dispersion agree on the sign, and span 0.20 eV, or 77% of r²SCAN+rVV10's value. RPBE, without dispersion, has the same sign as r²SCAN+rVV10.", "zero_point_term_to_add_eV": {"r²SCAN+rVV10": -0.09}}, {"quantity": "reaction energy to the lowest product found", "definition": "The same equation's energy, to the lowest product of a separate search over sites and conformers, which a learned potential proposed and DFT relaxed. No path to that product was calculated. This case's series take this value. Its route or site, before it relaxed: from a CH₃ bonded to one Ga. In it C145 is bonded to H146, H148 and Ga144.", "eV": {"r²SCAN+rVV10": -0.31, "HSE06-D3(BJ)": -0.13, "rev-vdW-DF2": -0.31, "RPBE": -0.28, "ωB97M-V": -0.15}, "agreement": "The slab's 4 methods with dispersion agree on the sign, and span 0.18 eV, or 58% of r²SCAN+rVV10's value. RPBE, without dispersion, has the same sign as r²SCAN+rVV10."}, {"quantity": "reaction energy before anything leaves", "definition": "The energy of the path's end less that of the reactants apart.", "eV": {"r²SCAN+rVV10": -0.32, "HSE06-D3(BJ)": -0.13, "rev-vdW-DF2": -0.32, "RPBE": -0.22, "ωB97M-V": -0.16}, "agreement": "The slab's 4 methods with dispersion agree on the sign, and span 0.19 eV, or 59% of r²SCAN+rVV10's value. RPBE, without dispersion, has the same sign as r²SCAN+rVV10.", "zero_point_term_to_add_eV": {"r²SCAN+rVV10": -0.02}}, {"quantity": "desorption energy of what leaves", "definition": "The energy of the products apart less that of the path's end. It includes the surface's relaxation afterwards, and no barrier to it was searched for.", "eV": {"r²SCAN+rVV10": 0.06, "HSE06-D3(BJ)": 0.07, "rev-vdW-DF2": 0.05, "RPBE": -0.02, "ωB97M-V": 0.07}, "agreement": "The slab's 4 methods with dispersion agree on the sign, and span 0.02 eV.", "zero_point_term_to_add_eV": {"r²SCAN+rVV10": -0.06}}], "rate_constants": {"about": "log₁₀ of rates in s⁻¹ over one saddle at one site, by harmonic transition-state theory. Each takes its method's energies, and r²SCAN+rVV10's quantum vibrations of the atoms that the zero-point terms cover, with those under 50 cm⁻¹ raised to that. The spread is that of the methods with dispersion. It isn't the whole error, since tunnelling, other paths, anharmonic motion and the other atoms' entropy are left out. None is given where a barrier is too low for the theory, or from a molecule that the method binds by under 3kT. They haven't been checked against measurements, and aren't rates of growth or etching.", "tables": [{"of": "From the gas over the saddle. It's for a free site and an ideal gas at 1 Torr, and holds while adsorbed molecules mostly desorb again. None is given where they would mostly fill the site.", "rates": [{"celsius": 100, "log10_per_second": {"r²SCAN+rVV10": 5.0, "HSE06-D3(BJ)": 2.7, "rev-vdW-DF2": 5.7, "RPBE": 3.1, "ωB97M-V": 0.8}, "spread_in_decades": 4.9}, {"celsius": 200, "log10_per_second": {"r²SCAN+rVV10": 5.0, "HSE06-D3(BJ)": 3.1, "rev-vdW-DF2": 5.6, "RPBE": 3.5, "ωB97M-V": 1.7}, "spread_in_decades": 3.9}, {"celsius": 300, "log10_per_second": {"r²SCAN+rVV10": 5.0, "HSE06-D3(BJ)": 3.5, "rev-vdW-DF2": 5.5, "RPBE": 3.8, "ωB97M-V": 2.3}, "spread_in_decades": 3.2}, {"celsius": 400, "log10_per_second": {"r²SCAN+rVV10": 5.0, "HSE06-D3(BJ)": 3.7, "rev-vdW-DF2": 5.4, "RPBE": 4.0, "ωB97M-V": 2.7}, "spread_in_decades": 2.7}]}, {"of": "From the path's start over the saddle. The molecule can desorb instead, so this doesn't rank gases by how readily they react.", "rates": [{"celsius": 100, "log10_per_second": {"r²SCAN+rVV10": 10.7, "HSE06-D3(BJ)": null, "rev-vdW-DF2": 11.2, "RPBE": null, "ωB97M-V": null}}, {"celsius": 200, "log10_per_second": {"r²SCAN+rVV10": 11.2, "HSE06-D3(BJ)": null, "rev-vdW-DF2": 11.5, "RPBE": null, "ωB97M-V": null}}]}]}, "states": {"about": "All of these are r²SCAN+rVV10's, unless a key names another method. An atom's number is its place in the cell, and a bonded neighbour is any atom within about 1.3 times the sum of the covalent radii, which at a saddle can be a mere contact. Energies count from the surface before the step, with any arriving gas far away. An imaginary wavenumber is from DFT's curvature along a direction that the optimiser's model gave, so its size is a lower limit. Stiff vibrations are the harmonic ones above 1300 cm⁻¹, of the atoms around the reacting bonds alone. Atoms' moments are Hirshfeld's. A slab's gap and edges are those of the whole thin slab at its k-points, surface states and underside included, so they aren't the material's own. Where a molecule has no bound empty level, its LUMO is a state of its box. The dipole is the whole cell's, and is positive where its positive end is on top.", "in_order": [{"state": "the surface before the step", "is": "a minimum", "lengths_Å": {"C149–H152": 1.1}, "stiff_vibrations_per_cm": [1442, 1466, 3012, 3068, 3118], "bonded_neighbours_Å": {"C149": "H150 1.09, H151 1.09, H152 1.10, Ga144 2.00", "H152": "C149 1.10"}, "bader_charges_e": {"C149": -0.41, "H152": -0.02}, "gap_eV": {"r²SCAN+rVV10": 2.59, "HSE06-D3(BJ)": 3.58}, "band_edges_from_the_vacuum_eV": {"r²SCAN+rVV10": {"highest_filled": -5.16, "lowest_empty": -2.57}, "HSE06-D3(BJ)": {"highest_filled": -5.8, "lowest_empty": -2.22}}, "dipole_e_Å": 0.27}, {"state": "the arriving gas", "is": "an atom of H", "bonded_neighbours_Å": {"H153": "none"}, "bader_charges_e": {"H153": 0.0}, "moments_muB": {"molecule": 1.0, "H153": 1.0}}, {"state": "the path's start", "is": "a minimum", "energy_eV": -0.19, "lengths_Å": {"H153–H152": 3.8, "C149–H152": 1.1}, "stiff_vibrations_per_cm": [1442, 1467, 3010, 3066, 3117], "bonded_neighbours_Å": {"C149": "H150 1.09, H151 1.09, H152 1.10, Ga144 2.00", "H152": "C149 1.10", "H153": "none"}, "bader_charges_e": {"C149": -0.41, "H152": -0.02, "H153": -0.1}, "moments_muB": {"cell": 1.0, "H153": 0.66, "N100": 0.17}, "gap_eV": {"r²SCAN+rVV10": 2.33, "HSE06-D3(BJ)": 3.27}, "dipole_e_Å": 0.23}, {"state": "the saddle", "is": "a saddle", "energy_eV": 0.08, "lengths_Å": {"H153–H152": 0.95, "C149–H152": 1.34}, "angles_deg": {"C149–H152–H153": 175}, "imaginary_wavenumber_per_cm": 1080, "stiff_vibrations_per_cm": [1385, 1554, 3052, 3134], "bonded_neighbours_Å": {"C149": "H150 1.09, H151 1.09, H152 1.34, Ga144 1.99", "H152": "H153 0.95, C149 1.34", "H153": "H152 0.95"}, "bader_charges_e": {"C149": -0.5, "H152": 0.08, "H153": -0.11}, "moments_muB": {"cell": 1.0, "C149": 0.4, "H153": 0.39}, "gap_eV": {"r²SCAN+rVV10": 2.27, "HSE06-D3(BJ)": 3.01}, "dipole_e_Å": 0.16}, {"state": "the path's end", "is": "a minimum", "energy_eV": -0.32, "lengths_Å": {"H153–H152": 0.74, "C149–H152": 2.86}, "stiff_vibrations_per_cm": [1398, 3066, 3151, 4365], "bonded_neighbours_Å": {"C149": "H150 1.09, H151 1.09, Ga144 1.97", "H152": "H153 0.74", "H153": "H152 0.74"}, "bader_charges_e": {"C149": -0.51, "H152": 0.01, "H153": -0.01}, "moments_muB": {"cell": 1.0, "C149": 0.72}, "gap_eV": {"r²SCAN+rVV10": 2.53, "HSE06-D3(BJ)": 3.48}, "dipole_e_Å": 0.27}, {"state": "the surface after the step", "is": "a minimum", "stiff_vibrations_per_cm": [1399, 3069, 3153], "bonded_neighbours_Å": {"C149": "H150 1.09, H151 1.09, Ga144 1.97"}, "bader_charges_e": {"C149": -0.51}, "moments_muB": {"cell": 1.0, "C149": 0.73}, "gap_eV": {"r²SCAN+rVV10": 2.56, "HSE06-D3(BJ)": 3.52}, "band_edges_from_the_vacuum_eV": {"r²SCAN+rVV10": {"highest_filled": -5.16, "lowest_empty": -2.6}, "HSE06-D3(BJ)": {"highest_filled": -5.79, "lowest_empty": -2.27}}, "dipole_e_Å": 0.27}, {"state": "the leaving gas", "is": "a molecule of H₂", "lengths_Å": {"H153–H152": 0.74}, "stiff_vibrations_per_cm": [4428], "bonded_neighbours_Å": {"H152": "H153 0.74", "H153": "H152 0.74"}, "bader_charges_e": {"H152": 0.0, "H153": 0.0}, "homo_lumo_gap_eV": {"r²SCAN+rVV10": 10.91, "HSE06-D3(BJ)": 11.49}}]}, "structures": {"about": "Positions in Å of the reacting groups and the atoms that hold them, with the vacuum along +z. The slab is periodic in its plane, so two bonded atoms may be printed a cell apart. The minima and saddles are r²SCAN+rVV10's.", "the path's start": "Ga144 4.29 2.20 19.55; C149 3.09 1.07 20.67; H150 2.32 0.46 20.20; H151 3.72 0.38 21.24; H152 2.60 1.71 21.41; H153 0.73 4.68 19.95", "the saddle": "Ga144 4.30 2.21 19.53; C149 3.12 1.06 20.63; H150 2.22 0.53 20.31; H151 3.65 0.44 21.35; H152 2.59 1.97 21.46; H153 2.16 2.55 22.07", "the path's end": "Ga144 4.27 2.19 19.53; C149 3.11 0.95 20.52; H150 2.09 0.60 20.35; H151 3.50 0.55 21.45; H152 2.09 3.05 22.19; H153 1.82 3.67 22.48"}, "run_times": ["search for the lowest product with the learned potential PET-MAD and D3(BJ), 2 runs (153 to 157 atoms): 708 to 835 s each on 16 vCPUs (AMD EPYC).", "first guesses at the step's saddles with the learned potential PET-MAD and D3(BJ) (157 atoms): 319 s on 16 vCPUs (AMD EPYC).", "relaxations with a learned potential, and not DFT (152 atoms): 62 s on one shared H100.", "checks of the proposed structures with the learned potential PET-MAD and D3(BJ) (157 atoms): 44 s on 8 vCPUs (AMD EPYC).", "r²SCAN+rVV10 relaxation in our DFT code, with the learned potential PET-MAD choosing the steps, 11 runs (144 to 152 atoms): 35 to 190 s each on 16 vCPUs (AMD EPYC, Intel Xeon).", "r²SCAN+rVV10 single point in our DFT code, with a search for lower electronic states, 14 runs (144 to 153 atoms): 39 to 303 s each on 16 vCPUs (AMD EPYC, AMD EPYC 9755, Intel Xeon, Intel Xeon 6975P-C).", "r²SCAN+rVV10 relaxation of a molecule in our DFT code, with the learned potential PET-MAD choosing the steps, 3 runs (1 to 13 atoms): 20 to 35 s each on 8 vCPUs (AMD EPYC, AMD EPYC 9755).", "r²SCAN+rVV10 single point of a molecule in our DFT code, with a search for lower electronic states, 3 runs (1 to 13 atoms): 24 to 34 s each on 8 vCPUs (AMD EPYC, AMD EPYC 9755).", "r²SCAN+rVV10 search for saddles and their ends in our DFT code, with the learned potential PET-MAD choosing the steps (153 atoms): 1,669 s on 16 vCPUs (Intel Xeon).", "rev-vdW-DF2 single point in our DFT code, with a search for lower electronic states, 2 runs (151 to 152 atoms): 49 to 116 s each on 16 vCPUs (AMD EPYC, Intel Xeon).", "RPBE single point in our DFT code, with a search for lower electronic states, 2 runs (151 to 152 atoms): 38 to 41 s each on 16 vCPUs (AMD EPYC).", "HSE06-D3(BJ) single point in our DFT code, with a search for lower electronic states (151 atoms): 423 s on 16 vCPUs (Intel Xeon 6975P-C).", "ωB97M-V single point in our DFT code, with a search for lower electronic states (151 atoms): 1,700 s on 16 vCPUs (AMD EPYC 9755).", "rev-vdW-DF2 single point of a molecule in our DFT code, with a search for lower electronic states, 2 runs (1 to 2 atoms): 10 to 19 s each on 8 vCPUs (AMD EPYC, Intel Xeon).", "RPBE single point of a molecule in our DFT code, with a search for lower electronic states, 2 runs (1 to 2 atoms): 7 to 11 s each on 8 vCPUs (AMD EPYC, Intel Xeon).", "HSE06-D3(BJ) single point of a molecule in our DFT code, with a search for lower electronic states, 2 runs (1 to 2 atoms): 8 to 16 s each on 8 vCPUs (AMD EPYC, AMD EPYC 9755).", "ωB97M-V single point of a molecule in our DFT code, with a search for lower electronic states, 2 runs (1 to 2 atoms): 18 to 63 s each on 8 vCPUs (AMD EPYC, AMD EPYC 9755).", "HSE06-D3(BJ) single point in our DFT code, with a search for lower electronic states (152 atoms): 15 s on one H100.", "ωB97M-V single point in our DFT code, with a search for lower electronic states (152 atoms): 32 s on one H200.", "rev-vdW-DF2 single points on 4 structures in our DFT code, with a search for lower electronic states (153 atoms): 257 s on 16 vCPUs (AMD EPYC).", "RPBE single points on 4 structures in our DFT code, with a search for lower electronic states (153 atoms): 440 s on 16 vCPUs (AMD EPYC 9755).", "HSE06-D3(BJ) single points on 4 structures in our DFT code, with a search for lower electronic states (153 atoms): 1,704 s on 16 vCPUs (AMD EPYC 9755).", "ωB97M-V single points on 4 structures in our DFT code, with a search for lower electronic states (153 atoms): 4,420 s on 16 vCPUs (Intel Xeon 6975P-C).", "r²SCAN+rVV10 force constants by finite differences in our DFT code, 5 runs (151 to 153 atoms): 189 to 976 s each on 16 vCPUs (AMD EPYC, AMD EPYC 9755).", "r²SCAN+rVV10 force constants by finite differences in our DFT code, 2 runs (1 to 2 atoms): 24 to 39 s each on 8 vCPUs (AMD EPYC, AMD EPYC 9755)."]}